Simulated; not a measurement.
{"formula": "SrNi2P2", "space_group": "I4/mmm", "property": "dilute substitutional solute", "of": {"solute": "Si"}, "method": {"name": "r²SCAN supercell, relaxed in a fixed cell and corrected for its strain", "program": "dft", "known_error": "In pure non-magnetic metals, plain r²SCAN missed 22 measured heats of solution by 0.13 eV on average and up to 0.5, 32 changes of volume by 0.6 Å³ and up to 3.8, with transition metals' the worst, and 18 bindings with a vacancy by 0.07 eV and up to 0.2, and all three heats at saturation were 0.3 to 0.7 eV too high; no compound was checked."}, "notes": ["One atom of Si took the place of one of P or Ni or Sr in a supercell of 60 atoms that repeats every 11.0 Å, and the atoms were relaxed in the fixed cell. Each of three unlike sites was calculated."], "caution": "Some of these results are doubtful; see the notes after them.", "structure": {"cell": {"a": 3.888, "c": 11.101}, "sites": [["Sr", "2a", 0, 0, 0], ["Ni", "4d", 0, 0.5, 0.25], ["P", "4e", 0, 0, 0.3485]], "relaxed_in": "r²SCAN", "starting_structure": "a calculated one from the Materials Cloud three-dimensional crystals database, as copied in the data set Massive Atomic Diversity"}, "values": {"replaces": "P", "heat_of_solution_from_its_element_eV": 0.27, "chemical_potential_of_the_replaced_atom_for_that_heat_from_its_element_eV": -0.56, "heat_of_solution_at_saturation_eV": 1.22, "change_of_volume_Å3_per_solute_atom": 1.5}, "ground_state": {"method": "r²SCAN", "program": "dft", "energy_above_hull_meV_per_atom": 0, "magnetic_order": "none"}, "notes_on_the_results": {"notes": ["Its heat of solution on P is 0.27 eV, counted from Si (space group Fd-3m). That is for the growth of the host that favours the solute most, with a chemical potential, counted from the element at 0 K, of −0.56 eV for P, in equilibrium with solid SrNi₅P₃ from the Materials Project and solid SrP from the Materials Project. The heat would be 0.53 eV on Ni and 1.90 eV on Sr, in the growth that favours each. So those differences needn't be site preferences. The Si prefers the site of P to that of Ni by 0.32 eV where the host is grown poorest in P, and the site of P to that of Ni by 0.10 eV where it is poorest in Ni or Sr. At saturation the heat on P is 1.22 eV, with chemical potentials, counted from the elements at 0 K, of −0.84 eV for Si and −0.45 eV for P, in equilibrium with solid SrNi₅P₃ from the Materials Project, solid SrNi₉P₅ from the Materials Project and solid Sr₄SiP₄ from the Materials Project. The higher the heat at saturation, the less dissolves.", "With the Si on P, relaxing moves the nearest atoms: 4 Ni by 0.04 Å outwards. The Si stays on the site, and as nearest neighbours has 4 Ni at 2.26 Å. By the cell's stress and the host's bulk modulus, each atom of Si would swell the crystal by 1.5 Å³, or 9% of a mean atom's volume. This state has no moments, and no run started with one on the solute.", "On Ni the Si would change the volume by +1.4 Å³, and has 4 P at 2.29 Å. On Sr it would change the volume by +0.6 Å³, ends 1.25 Å off the site, and has 4 Ni at 2.48 Å and 5 P at 2.76 to 2.87 Å.", "No site between the atoms was calculated. Each cell was relaxed again after the Si had been pushed 0.3 Å off its place, so that no symmetry could hold it. That lowered the cell's energy by 1.01 eV for the lone Si on Sr, and the results above are for that form. A lower form may still have been missed. Zero-point motion and the entropy of vibrations are left out."]}, "run_times": {"this_property": ["Choice of a supercell: 3 s on 16 vCPUs (AMD EPYC).", "r²SCAN single point, 3 runs (5 atoms, 1,728 k-points): 13 to 14 s each on 4 vCPUs (AMD EPYC), summing to 41 s.", "r²SCAN single point, 8 runs (60 atoms): from 29 s (16 k-points, spin-polarised) to 4.8 min (144 k-points) on 16 vCPUs (AMD EPYC), summing to 13 min.", "r²SCAN relaxation in a fixed cell, 10 runs (60 atoms, 16 k-points): from 22 s (5 steps) to 2.2 min (12 steps) on 16 vCPUs (AMD EPYC), summing to 8.6 min.", "Together these used 5.7 vCPU-hours.", "Its runs, timed or not, include those on the perfect crystal, but not any shared ones behind its elements' energies and its competing phases."]}}